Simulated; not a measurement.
{"formula": "Y3Si2S8Br", "space_group": "C2/c", "property": "relaxed structure and formation energy", "method": {"name": "r²SCAN", "program": "dft", "known_error": "On compounds other than oxides and halides in our tests, it missed measured formation enthalpies by 0.06 eV per atom and volumes by 1.6% on average. Its competing phases and elements may have used any of our builds. Put on one zero, their energies agreed within 0.13 meV per atom in nine of ten, but about one magnetic run in fifty ended in another state."}, "notes": ["A learned potential took the relaxation's first steps, and DFT finished it. No distortion of lower symmetry was looked for, except any that an order of spins or orbitals brings, so the crystal may be unstable against one.", "The hull is built from a list of measured and predicted phases of these elements, in the same method. Most of those were relaxed by a learned potential and then loosely by DFT, which in a few left the potential's cell as it was.", "In our tests the cohesive energies of 22 transition metals missed by 0.4 eV per atom on average, and a compound carries its elements' errors in proportion.", "A label such as Y1 counts that element's sites, in the structure's order.", "Our list of phases has no other structure of this formula, so none was compared.", "The gap in r²SCAN is typically 20 to 30% too narrow, by our tests."], "structure": {"cell": {"a": 15.784, "b": 7.437, "c": 10.773, "beta": 101.38}, "sites": [["Y", "4e", 0, 0.1455, 0.25], ["Y", "8f", 0.204, 0.3719, 0.6789], ["Si", "8f", 0.1559, 0.0392, 0.0198], ["S", "8f", 0.0688, 0.174, 0.5258], ["S", "8f", 0.141, 0.2604, 0.1375], ["S", "8f", 0.1425, 0.0948, 0.8247], ["S", "8f", 0.218, 0.4383, 0.4105], ["Br", "4e", 0, 0.5193, 0.25]], "relaxed_in": "r²SCAN", "before_relaxation": {"source": "a guess, made by putting other elements into another crystal's structure, and relaxing or resizing it with learned potentials", "space_group": "C2/c", "cell": {"a": 15.93, "b": 7.39, "c": 10.821, "beta": 101.69}, "sites": [["Y", "4e", 0, 0.149, 0.25], ["Y", "8f", 0.2048, 0.372, 0.679], ["Si", "8f", 0.1556, 0.0393, 0.0196], ["S", "8f", 0.0694, 0.1756, 0.5259], ["S", "8f", 0.1405, 0.262, 0.1374], ["S", "8f", 0.142, 0.0945, 0.8247], ["S", "8f", 0.2187, 0.4393, 0.4104], ["Br", "4e", 0, 0.522, 0.25]]}}, "values": {"formation_energy_eV_per_atom": -1.668, "energy_above_hull_meV_per_atom": 17, "cohesive_energy_eV_per_atom": 5.0, "band_gap_eV": 2.82, "gap_is_direct": true, "least_direct_gap_eV": 2.82, "density_g_per_cm3": 3.53, "volume_Å3_per_atom": 22.14, "magnetic_order": "none", "dimensions_of_bonding": 3, "is_polar": false, "nearest_neighbours_Å": {"Si–S": 2.11, "Y–Br": 2.78, "Y–S": 2.84}, "neighbours": {"Y1": "1 Br at 2.78 Å and 6 S (2 at 2.86, 2 at 2.87 and 2 at 2.96 Å) [2 more S at 3.70 Å]", "Y2": "8 S at 2.84 to 2.99 Å, 3 Si (1 at 3.51, 1 at 3.59 and 1 at 3.61 Å) and 1 Br at 3.55 Å", "Si": "4 S (2 at 2.11 and 2 at 2.12 Å) [SiS₄ tetrahedron, angles 104 to 116°]", "S1": "1 Si at 2.11 Å and 2 Y at 2.84 and 2.96 Å", "S2, S3 and S4": "1 Si at 2.11 to 2.12 Å and 3 Y at 2.84 to 2.99 Å", "Br": "3 Y (1 at 2.78 and 2 at 3.55 Å)"}, "lowest_mixture_of_other_formulas": [{"formula": "Y4Si3S12", "space_group": "P2_1/c", "share_of_atoms": 0.679, "formation_energy_eV_per_atom": -1.633, "structure_is_by_analogy": true}, {"formula": "YSBr", "space_group": "Pmmn", "share_of_atoms": 0.214, "formation_energy_eV_per_atom": -2.314, "structure_is_by_analogy": true}, {"formula": "SiS2", "space_group": "Ibam", "share_of_atoms": 0.107, "formation_energy_eV_per_atom": -0.759, "structure_is_from": "the Materials Project"}], "energy_above_that_mixture_meV_per_atom": 17}, "notes_on_the_results": {"notes": ["Through its 6 S and 1 Br, Y1 shares edges with 4 Y and 2 Si, and corners with 4 Y and 2 Si. Through its 8 S and 1 Br, Y2 shares faces with 2 Y, edges with 3 Y and 3 Si, and corners with 5 Y and 2 Si. Through its 4 S, Si shares edges with 4 Y, and corners with 3 Y.", "The formation energy is relative to hcp Y (ferromagnetic in r²SCAN, unlike the real metal; the moments lower that metal by about 40 meV per Y atom), diamond Si, orthorhombic S₈ and solid Br₂.", "The relaxed crystal is itself among the listed phases, one built by analogy with a form of Sm₃Si₂S₈Br.", "No moments survive from a start with parallel spins.", "The band gap is direct, at Γ."]}, "run_times": {"relaxation_and_ground_state": ["The learned potential PET-MAD, first guess at the structure, which DFT may not use (28 atoms): 12 s on 4 vCPUs (AMD EPYC).", "r²SCAN single point, 2 runs (28 atoms): 18 s (72 k-points) and 20 s (18 k-points, spin-polarised) on 16 vCPUs (Intel Xeon).", "r²SCAN relaxation (28 atoms, 18 k-points, 4 steps): 6 s on 16 vCPUs (AMD EPYC).", "r²SCAN single point with band energies, 2 runs (28 atoms, 18 k-points): 6 s (bands at 28 k-points) and 23 s (bands at 51 k-points) on 16 vCPUs.", "Together these used 20 vCPU-minutes."]}}